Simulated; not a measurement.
{"formula": "Cu2HgSiTe3S", "space_group": "Cm", "property": "self-trapping of a carrier as a small polaron", "of": {"carrier": "hole"}, "method": {"name": "r²SCAN+rVV10 supercell at one k-point, searched from several distortions in PBEsol, with the carrier's self-interaction avoided by taking its energy from an orbital of the distorted, neutral cell and its forces from a run with a twentieth of it", "program": "VASP 6.6.1, with our DFT code for the permittivities", "known_error": "In 34 cases in oxides and halides, of which only three were free holes, it agreed with measurement on whether a carrier traps itself."}, "notes": ["A starting distortion around a single atom was calculated for Cu, Te and S, and for no other element.", "Only a few of the crystal's bonds and sites were distorted, so a trap elsewhere isn't ruled out.", "The values leave out spin–orbit coupling.", "The remaining notes are on the crystal's structure and ground state.", "r²SCAN+rVV10 puts Cu's and Ag's filled d levels too high, so such a compound's gap is typically 0.6 to 1.1 eV too narrow, and can close."], "values": {"trapping_energy_eV": 0.0}, "structure": {"cell": {"a": 8.411, "b": 8.466, "c": 7.002, "beta": 125.91}, "sites": [["Cu", "4b", 0, 0.2233, 0], ["Hg", "2a", 0.5018, 0, 0.4775], ["Si", "2a", 0.0093, 0, 0.455], ["Te", "2a", 0.6353, 0, 0.1895], ["Te", "4b", 0.1296, 0.2261, 0.7465], ["S", "2a", 0.0992, 0, 0.2227]], "relaxed_in": "r²SCAN+rVV10", "starting_structure": "a calculated one from the Open Quantum Materials Database"}, "ground_state": {"method": "r²SCAN+rVV10", "program": "our DFT code", "energy_above_hull_meV_per_atom": 45, "magnetic_order": "none"}, "notes_on_the_results": {"notes": ["The supercell has 48 atoms, and its images lie 11.0 Å apart. In that cell, at one mean-value k-point, away from Γ, VASP relaxed seven starting distortions with PBEsol, in which none bound the hole, and then the likeliest of them with r²SCAN+rVV10. In r²SCAN+rVV10, at that k-point, the undistorted cell's highest filled orbital is 54% on Cu, 32% on Te and 8% on S, counting only what lies within spheres about the atoms.", "No self-trapped hole was found. From the likeliest starting structure it spread too far to count as localised in both functionals, even when the forces that it exerts on the atoms were artificially increased. So the trapping energy is given as 0. A large polaron, wider than the cell, isn't ruled out."]}, "run_times": {"this_property": ["Our DFT code, r²SCAN single point, 2 runs (8 atoms): 10 s (48 k-points) and 29 s (200 k-points) on 4 vCPUs (AMD EPYC).", "Our DFT code, r²SCAN single point with band energies (8 atoms, 120 k-points, bands at 172 k-points): 16 s on 16 vCPUs (AMD EPYC).", "Our DFT code, r²SCAN single point with band energies (8 atoms, 120 k-points, bands at 10 k-points): 18 s on 4 vCPUs (AMD EPYC).", "Our DFT code, r²SCAN DFPT permittivity and Born charges with their ground state (8 atoms, 45 k-points): 9.5 min on 4 vCPUs (Intel Xeon 6975P-C).", "Our DFT code, r²SCAN DFPT Γ-point phonons with their ground state (8 atoms, 45 k-points): 36 min on 4 vCPUs (AMD EPYC 9R45)."]}}